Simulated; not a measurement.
{"formula": "GaAl3N4", "space_group": "P-43m", "property": "point defect", "of": {"defect": "Nd on Ga's site"}, "method": {"name": "HSE06 supercell at one k-point, with the atoms held where r²SCAN left them after a search in PBEsol, and corrected for its size, with the 4f electrons of Nd held in the core, as many as Nd³⁺ has", "program": "VASP 6.6.1, with our DFT code for the band gap and the permittivities, and pydefect 0.10.1 for the correction", "known_error": "This sort of defect wasn't checked systematically, but donors' levels deeper than 0.1 eV were 0.3 eV from measured ones on average, and anion vacancies' 0.5 eV; any level at which the 4f shell of Nd gains or loses an electron is missing, and so is any charge that needs one; it binds localised holes less deeply than our study in r²SCAN, by up to 2 eV in the widest gaps."}, "notes": ["An electron that might trap itself beside it wasn't sought.", "The remaining notes are on the crystal's structure and ground state.", "The gap in r²SCAN is typically 20 to 30% too narrow, by our tests."], "caution": "Some of these results are doubtful; see the notes after them.", "values": {"stable_charges": null, "transition_levels": null}, "structure": {"cell": {"a": 4.401}, "sites": [["Ga", "1a", 0, 0, 0], ["Al", "3c", 0, 0.5, 0.5], ["N", "4e", 0.2555, 0.2555, 0.2555]], "relaxed_in": "r²SCAN", "starting_structure": "a calculated one from the Open Quantum Materials Database"}, "ground_state": {"method": "r²SCAN", "program": "our DFT code", "energy_above_hull_meV_per_atom": 20, "magnetic_order": "none"}, "notes_on_the_results": {"notes": ["Charges from +2 to −2 were calculated, in a supercell of 72 atoms whose images lie 9.8 Å apart. There, at one mean-value k-point, away from Γ, VASP relaxed 13 defect structures with PBEsol, and then, with r²SCAN, the best at each charge that the defect held. A relaxation stops, often at its first step in the second functional, once it is predicted to gain under 4 meV more in the first or 8 meV in the second, and that gain is counted. One that runs out of steps may have up to 50 meV left. The size correction (after Kumagai and Oba) uses a static permittivity of 8.4.", "VASP then ran HSE06 on three of the defect's structures and on the perfect cell, with the atoms held. Those are the states that were stable in r²SCAN or might become so, and the hybrid hasn't tested any other charge. The valence-band top is the perfect cell's highest level, moved by r²SCAN's step from its k-point to the true top, and the gap of 4.6 eV is HSE06's by our DFT code.", "Its levels in HSE06 aren't settled, since the study in r²SCAN, with self-interaction taken out, traps a hole on it, and the hybrid binds it less than that study does, and by under 0.6 eV if at all, on a structure from that study.", "Counting from the valence-band top, the study from r²SCAN's energies, in the same gap, has (+1/0) at 0.85 eV. That study's energy at a charge of +1 isn't plain r²SCAN's, whose self-interaction tends to spread a carrier. The trapped hole's energy is taken from its orbital, as calculated in the same structure without that carrier.", "These further numbers aren't settled. By HSE06's own states, at +1 and 0, (+1/0) lies 0.52 eV above the valence-band top.", "The remaining notes are on the crystal's structure and ground state.", "Another structure of this formula, one from Alexandria in space group Pmn2_1, lies 18 meV per atom below the crystal."]}, "run_times": {"this_property": ["Our DFT code, r²SCAN single point (8 atoms, 5×5×5 k-mesh): 5 s on 4 vCPUs (AMD EPYC).", "Our DFT code, HSE06 single point with band energies (8 atoms, 54 k-points, bands at 1 k-point): 8 s on 16 vCPUs (AMD EPYC).", "Our DFT code, r²SCAN single point with band energies (8 atoms, 256 k-points, bands at 4 k-points): 6 s on 4 vCPUs (AMD EPYC).", "Our DFT code, r²SCAN DFPT Γ-point phonons, permittivity and Born charges with their ground state (8 atoms, 5×5×5 k-mesh, further k-points of its own for the field's response): 20 s on 4 vCPUs (AMD EPYC).", "pydefect, finite-size charge corrections, 20 runs: 2 to 5 s each on 4 vCPUs, summing to 65 s.", "Its runs, timed or not, include those on the perfect crystal, and the semilocal search for the defect's structures."]}}